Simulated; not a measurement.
{"formula": "Sc3Ru2RhGa3", "space_group": "P-62m", "property": "Mössbauer parameters", "of": {"nucleus": "99Ru"}, "method": {"name": "r²SCAN", "program": "dft", "known_error": "In our tests its isomer shifts missed 11 measured ones by 0.06 mm/s on average, of a range of 1.9."}, "notes": ["The parameters are for atoms at rest. Velocities are for the γ ray of 89.4 keV. The coupling is eQVzz, for the excited level's tabulated quadrupole moment Q of +231 mb (Stone, IAEA, INDC(NDS)-0833, 2021).", "The isomer shift is against Ru metal, from the density at the nucleus by a straight line that is fitted to the measured shifts of 11 sites. Four of those are complex ions, which we calculated in salts of our own choice. We haven't compared this nucleus's calculated couplings with measured ones."], "values": {"sites": {"Ru": {"isomer_shift_mm_per_s": -0.06, "quadrupole_coupling_mm_per_s": 0.41, "Vzz_1e21_V_per_m2": 5.25, "asymmetry": 0, "Vzz_axis": "along c"}}}, "structure": {"cell": {"a": 7.185, "c": 3.328}, "sites": [["Sc", "3f", 0.3916, 0, 0], ["Ru", "2d", "1/3", "2/3", 0.5], ["Rh", "1a", 0, 0, 0], ["Ga", "3g", 0.7237, 0, 0.5]], "relaxed_in": "r²SCAN", "starting_structure": "a calculated one from the Open Quantum Materials Database"}, "ground_state": {"method": "r²SCAN", "program": "dft", "energy_above_hull_meV_per_atom": 68, "magnetic_order": "none"}, "notes_on_the_results": {"notes": ["By Löwdin's projections, Ru's d orbitals hold 7.59 electrons, and dxy + dx²−y² − (dxz + dyz)/2 − dz² is 0.00, with z along the axis of Vzz. These counts move charge from anions to cations, so they compare only between sites with like neighbours, and to about 0.03 electron. A positive imbalance makes Vzz more positive, but uneven p orbitals, which aren't counted, often outweigh it."]}, "run_times": {"this_property": ["r²SCAN single point with electric field gradients (9 atoms, 3,600 k-points): 21 s on 16 vCPUs (AMD EPYC).", "r²SCAN single point with electric field gradients (9 atoms, 1,539 k-points): 40 s on 4 vCPUs (AMD EPYC).", "r²SCAN single point (9 atoms, 735 k-points): 30 s on 4 vCPUs (AMD EPYC).", "Together these used 10 vCPU-minutes."]}}